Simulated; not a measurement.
{"material": "amorphous SiO₂/largely crystalline HfO₂ with an oxide layer of 50% Ga and 50% Sc", "family": "dipole layers between amorphous silica and largely crystalline hafnia", "design": {"dopant": "Ga", "codopant": "Sc", "share": 50}, "added_cations_1e14_per_cm2": {"Ga": 3.63, "Sc": 3.63}, "method": "Learned potentials made this structure. NEP89 quenched the two films, and PET-MAD relaxed them, and then, with every mass set to 25 u, melted the middle of the stack at 5000 K, held it at 3200 K for 4.5 ps, cooled it to 1400 K in 9 ps and then to 100 K, and relaxed it. r²SCAN at 500 eV (PAW, Γ point, dipole correction) then relaxed it for up to 12 steps, towards 0.12 eV/Å. Atoms tagged 0 stayed where the potentials put them, and those tagged 2 moved as one body. The undoped stacks' and crystalline oxides' values were calculated beforehand in the DFT code, with the same PAW files. A threshold shift is the vacuum step of a blank, which is the same stack with a layer of HfO₂, less this stack's.", "check_against_measurements": "This method missed its check: for six elements, differences between mean shifts were 0.32 V off, where 0.25 was allowed and predicting no change gives 0.44. That supports a large change's direction, and not its size. The other quantities are unchecked. No measured shift was compared for Ga. Measured with Sc alone, in other stacks: −0.05 V for a whole film of its oxide, with fixed charge taken out (Adachi et al., ECS Transactions 11(4), 157, 2007).", "limits": "There is no silicon channel, gate metal or fixed charge, and the layer was put at the interface by hand. The potentials have no explicit long-range electrostatics. PET-MAD's energies favour large dipoles more than r²SCAN's do, so it probably exaggerates differences between layers. The slab's free faces can set its gap. The melt's height is fixed by an assumed volume for each oxide, which the added thickness mostly repeats.", "note": "This is one small glass. Its step scatters from glass to glass by 0.6 to 1.2 V, depending on the layer, so only the mean of many is a prediction. A state's shares are as the DFT code divides it among the atoms, and another division would give other shares.", "zero_of_the_shifts": "The blank only adds HfO₂ to HfO₂, which should shift nothing, yet its vacuum step lies 0.26 ± 0.05 V from that of the stack with no layer, for an unknown cause. So the zero of these shifts is unsure by about that much, and those from the blank were mostly more negative than the measured ones. This layer's mean shift is negative from the blank and positive from the stack with no layer, so the calculation doesn't show which way it moves a threshold.", "threshold_shift_of_all_cells_V": {"mean": -0.052, "standard_error": 0.061, "cells": 126, "mean_from_the_stack_with_no_layer": 0.207}, "r2SCAN": {"vacuum_step_hafnia_less_silica_eV": -0.438, "slab_gap_eV": 3.874, "highest_filled_state_shares": {"O": 0.93, "Si": 0.0, "Hf": 0.03, "Sc": 0.03, "Ga": 0.01}, "lowest_empty_state_shares": {"O": 0.6, "Si": 0.11, "Hf": 0.02, "Sc": 0.05, "Ga": 0.23}, "threshold_shift_V": -1.417, "largest_force_left_eV_per_angstrom": 0.083, "dopants": {"Ga": {"effective_coordination_number": 3.73, "oxygen_bond_angstrom": 1.843, "share_of_its_oxygens_on_Si": 0.57, "share_of_its_oxygens_on_Hf": 0.36}, "Sc": {"effective_coordination_number": 4.31, "oxygen_bond_angstrom": 2.03, "share_of_its_oxygens_on_Si": 0.42, "share_of_its_oxygens_on_Hf": 0.63}}, "Si_O_Si_bridges": 41, "oxygens_on_one_Si": 14, "O_O_bonds": 0}, "structure_from_the_learned_potentials": {"cell_angstrom": [10.5, 10.5, 28.0], "elements": "O O O O O O O O O O Si O O Si O Si O Si Si Si O O Si O Si Si O O O O O O O O O Si Si Si Si O O O O Si Si Si Si O O O O O O Si O Si Si Si O Si Si O O O Si O O O O O O O Hf O O Hf O O O Hf Hf O Hf O Hf Hf Hf Hf O Hf O O Hf O O O Hf Hf Hf O O O O O O O O O O O O Hf Hf O Hf Hf O O O Hf O O Hf O O O O O Hf O O O O O O Hf O O Hf O O O O Hf Sc O Ga O O Sc O O Sc O Ga O Sc O O Ga O O O Ga", "tags": "00000010100110011001011100111000000101111111001101010010101110101011111111121122221111221121212211222221111222121122121111112121212212212211222211111111111111111111", "positions_angstrom": [[5.554, 1.892, 6.093], [6.562, 4.452, 5.585], [10.26, 9.547, 7.531], [0.335, 1.472, 8.649], [4.855, 10.169, 7.458], [3.696, 0.195, 5.117], [8.653, 3.054, 12.149], [0.95, 10.071, 5.204], [1.44, 4.573, 18.835], [6.982, 8.707, 7.559], [5.445, 3.518, 6.387], [1.18, 6.502, 14.619], [4.643, 1.581, 11.343], [2.313, 3.588, 6.021], [0.058, 5.784, 7.796], [3.305, 7.76, 9.237], [1.795, 5.605, 12.325], [0.138, 5.9, 6.182], [1.889, 1.726, 8.253], [5.476, 5.477, 11.298], [4.656, 7.613, 8.363], [2.053, 7.248, 8.356], [1.252, 6.963, 13.075], [6.078, 5.686, 9.793], [2.177, 0.62, 5.577], [10.296, 10.442, 8.859], [6.531, 4.469, 12.007], [2.354, 0.401, 12.035], [8.204, 1.689, 14.388], [8.821, 9.131, 5.5], [3.919, 3.954, 5.929], [5.776, 3.847, 7.977], [0.394, 7.495, 5.832], [2.238, 0.575, 7.185], [6.264, 9.827, 5.317], [1.616, 2.611, 13.946], [7.304, 8.705, 5.945], [3.012, 1.7, 11.35], [0.985, 6.197, 9.0], [10.239, 7.386, 12.608], [8.702, 10.48, 9.399], [8.788, 5.623, 11.416], [3.287, 9.236, 9.855], [2.686, 5.366, 10.997], [7.601, 5.665, 6.027], [6.919, 4.729, 8.781], [7.791, 9.632, 10.413], [3.267, 6.808, 10.531], [7.612, 5.646, 7.65], [4.07, 4.599, 11.274], [9.173, 5.46, 5.581], [10.329, 10.035, 14.075], [2.057, 3.175, 7.568], [10.387, 9.056, 5.988], [0.515, 9.691, 10.081], [5.102, 0.3, 5.973], [7.977, 4.227, 11.322], [5.566, 8.991, 8.323], [1.718, 4.943, 9.762], [0.96, 10.274, 15.17], [8.938, 2.956, 13.759], [7.103, 7.134, 5.49], [5.189, 4.61, 15.289], [1.957, 2.213, 5.155], [9.464, 7.05, 11.212], [1.336, 4.87, 5.671], [6.17, 9.528, 9.827], [8.386, 8.181, 10.802], [2.451, 2.774, 12.523], [7.895, 3.852, 9.726], [2.615, 1.835, 9.743], [1.842, 1.14, 14.716], [5.029, 3.012, 16.67], [0.393, 10.15, 16.724], [8.394, 7.038, 19.094], [1.449, 7.297, 21.351], [8.504, 4.506, 19.056], [0.043, 2.772, 13.736], [8.448, 5.932, 22.826], [10.199, 4.632, 22.455], [4.951, 2.048, 21.354], [4.951, 5.929, 22.823], [10.188, 5.875, 18.725], [8.518, 1.778, 19.223], [1.541, 3.193, 17.38], [8.098, 8.238, 17.158], [6.697, 9.881, 22.453], [6.702, 4.636, 22.454], [5.43, 6.905, 12.018], [6.832, 0.476, 18.736], [6.697, 8.408, 21.061], [5.023, 4.412, 18.83], [1.448, 2.046, 21.355], [1.434, 7.097, 19.164], [1.448, 8.737, 22.876], [8.447, 0.679, 22.83], [4.826, 8.168, 17.015], [10.261, 0.532, 18.62], [10.197, 9.883, 22.454], [3.2, 3.158, 21.069], [10.199, 3.158, 21.067], [8.446, 8.738, 22.873], [4.952, 3.488, 22.88], [8.187, 6.721, 15.438], [8.68, 9.828, 18.435], [4.895, 6.985, 19.194], [6.991, 4.347, 17.015], [4.945, 0.679, 22.825], [10.199, 8.408, 21.064], [3.199, 8.409, 21.064], [3.142, 1.896, 17.282], [8.448, 7.296, 21.348], [3.315, 5.619, 18.755], [5.074, 9.352, 15.566], [4.948, 7.297, 21.349], [3.2, 4.632, 22.456], [1.441, 1.883, 19.179], [1.45, 5.928, 22.824], [4.773, 1.774, 15.218], [6.625, 5.606, 18.77], [3.46, 9.376, 17.898], [6.307, 9.209, 18.009], [1.567, 8.464, 17.498], [3.28, 4.374, 17.079], [8.45, 3.489, 22.88], [1.315, 9.796, 19.015], [10.196, 5.88, 20.868], [6.79, 1.897, 17.316], [8.449, 2.046, 21.355], [4.97, 1.305, 19.214], [1.448, 3.486, 22.883], [3.191, 0.63, 20.869], [10.221, 7.342, 17.143], [3.199, 5.881, 20.869], [10.194, 0.63, 20.87], [3.096, 0.6, 18.809], [4.948, 8.737, 22.877], [6.696, 0.631, 20.869], [8.506, 3.129, 17.628], [3.062, 6.909, 17.081], [1.446, 0.678, 22.828], [6.7, 5.88, 20.866], [6.702, 3.159, 21.066], [3.197, 9.884, 22.454], [9.895, 5.802, 15.395], [2.262, 8.164, 12.564], [5.504, 0.046, 11.596], [7.363, 10.355, 11.835], [6.405, 6.824, 17.071], [3.918, 0.091, 14.717], [8.0, 9.434, 15.663], [10.242, 2.098, 17.23], [3.199, 5.483, 15.334], [4.703, 9.633, 12.932], [1.947, 9.44, 11.131], [1.977, 3.698, 15.104], [8.382, 10.299, 14.022], [8.566, 4.328, 14.579], [10.127, 4.626, 17.002], [6.855, 5.423, 15.485], [4.097, 6.983, 14.555], [2.208, 9.249, 15.406], [0.106, 6.972, 10.091], [4.261, 7.859, 13.025]]}, "structure_after_r2SCAN": {"cell_angstrom": [10.5, 10.5, 28.0], "elements": "O O O O O O O O O O Si O O Si O Si O Si Si Si O O Si O Si Si O O O O O O O O O Si Si Si Si O O O O Si Si Si Si O O O O O O Si O Si Si Si O Si Si O O O Si O O O O O O O Hf O O Hf O O O Hf Hf O Hf O Hf Hf Hf Hf O Hf O O Hf O O O Hf Hf Hf O O O O O O O O O O O O Hf Hf O Hf Hf O O O Hf O O Hf O O O O O Hf O O O O O O Hf O O Hf O O O O Hf Sc O Ga O O Sc O O Sc O Ga O Sc O O Ga O O O Ga", "tags": "00000010100110011001011100111000000101111111001101010010101110101011111111121122221111221121212211222221111222121122121111112121212212212211222211111111111111111111", "positions_angstrom": [[5.554, 1.892, 6.093], [6.562, 4.452, 5.585], [10.26, 9.547, 7.531], [0.335, 1.472, 8.649], [4.855, 10.169, 7.458], [3.696, 0.195, 5.117], [8.55, 2.877, 12.018], [0.95, 10.071, 5.204], [1.566, 4.484, 18.421], [6.982, 8.707, 7.559], [5.445, 3.518, 6.387], [1.424, 6.594, 14.522], [4.788, 1.624, 11.165], [2.313, 3.588, 6.021], [0.058, 5.784, 7.796], [3.29, 7.776, 9.191], [1.948, 5.602, 12.284], [0.138, 5.9, 6.182], [1.889, 1.726, 8.253], [5.521, 5.478, 11.27], [4.656, 7.613, 8.363], [2.055, 7.25, 8.298], [1.374, 6.98, 12.97], [6.151, 5.74, 9.787], [2.177, 0.62, 5.577], [10.296, 10.442, 8.859], [6.585, 4.492, 11.979], [2.552, 0.435, 11.989], [8.53, 1.795, 14.468], [8.821, 9.131, 5.5], [3.919, 3.954, 5.929], [5.776, 3.847, 7.977], [0.394, 7.495, 5.832], [2.238, 0.575, 7.185], [6.264, 9.827, 5.317], [1.682, 2.692, 13.691], [7.304, 8.705, 5.945], [3.166, 1.727, 11.244], [1.009, 6.202, 8.978], [10.302, 7.247, 12.598], [8.706, 10.433, 9.365], [8.883, 5.511, 11.309], [3.276, 9.259, 9.778], [2.758, 5.345, 10.908], [7.601, 5.665, 6.027], [6.919, 4.729, 8.781], [7.842, 9.569, 10.4], [3.292, 6.802, 10.456], [7.612, 5.646, 7.65], [4.148, 4.576, 11.119], [9.173, 5.46, 5.581], [10.466, 10.038, 13.717], [2.057, 3.175, 7.568], [10.387, 9.056, 5.988], [0.526, 9.735, 10.102], [5.102, 0.3, 5.973], [7.991, 4.153, 11.258], [5.566, 8.991, 8.323], [1.735, 4.934, 9.718], [1.061, 10.278, 14.857], [9.084, 2.992, 13.565], [7.103, 7.134, 5.49], [5.274, 4.745, 14.913], [1.957, 2.213, 5.155], [9.508, 6.972, 11.193], [1.336, 4.87, 5.671], [6.209, 9.489, 9.825], [8.419, 8.114, 10.814], [2.603, 2.841, 12.333], [7.868, 3.786, 9.67], [2.676, 1.816, 9.679], [1.82, 1.252, 14.515], [5.197, 3.063, 16.26], [0.453, 10.043, 16.371], [8.499, 6.934, 18.708], [1.568, 7.179, 20.958], [8.597, 4.394, 18.626], [0.165, 2.872, 13.254], [8.568, 5.813, 22.434], [10.318, 4.514, 22.063], [5.071, 1.93, 20.961], [5.071, 5.81, 22.43], [10.294, 5.744, 18.343], [8.623, 1.696, 18.808], [1.68, 3.092, 16.991], [8.202, 8.176, 16.851], [6.816, 9.762, 22.06], [6.821, 4.517, 22.061], [5.388, 6.855, 12.052], [6.934, 0.396, 18.34], [6.817, 8.29, 20.668], [5.171, 4.301, 18.423], [1.568, 1.928, 20.962], [1.53, 6.999, 18.803], [1.567, 8.619, 22.483], [8.566, 0.56, 22.437], [4.919, 8.189, 16.55], [10.371, 0.461, 18.252], [10.316, 9.764, 22.061], [3.319, 3.039, 20.676], [10.319, 3.04, 20.675], [8.565, 8.619, 22.48], [5.072, 3.37, 22.487], [8.319, 6.757, 15.113], [8.803, 9.749, 18.095], [5.03, 6.859, 18.83], [7.102, 4.284, 16.557], [5.065, 0.56, 22.433], [10.318, 8.289, 20.671], [3.318, 8.291, 20.671], [3.303, 1.764, 16.835], [8.568, 7.178, 20.956], [3.459, 5.53, 18.397], [5.162, 9.765, 15.49], [5.067, 7.178, 20.956], [3.32, 4.514, 22.063], [1.6, 1.788, 18.775], [1.569, 5.809, 22.431], [4.871, 2.039, 14.678], [6.742, 5.527, 18.386], [3.547, 9.212, 17.614], [6.449, 9.093, 17.667], [1.659, 8.367, 17.188], [3.441, 4.286, 16.708], [8.569, 3.371, 22.487], [1.411, 9.712, 18.658], [10.316, 5.761, 20.475], [6.855, 1.836, 16.934], [8.568, 1.927, 20.963], [5.084, 1.202, 18.844], [1.568, 3.368, 22.49], [3.311, 0.512, 20.476], [10.332, 7.237, 16.805], [3.318, 5.763, 20.476], [10.314, 0.511, 20.478], [3.237, 0.5, 18.409], [5.068, 8.618, 22.484], [6.816, 0.512, 20.476], [8.607, 3.023, 17.175], [3.155, 6.816, 16.779], [1.565, 0.559, 22.435], [6.82, 5.762, 20.473], [6.821, 3.041, 20.674], [3.317, 9.765, 22.061], [10.037, 5.843, 15.097], [2.348, 8.186, 12.453], [5.603, 0.088, 11.499], [7.456, 10.35, 11.794], [6.491, 6.776, 16.692], [3.968, 0.317, 14.507], [8.098, 9.424, 15.363], [10.384, 2.027, 16.865], [3.35, 5.534, 15.105], [4.808, 9.696, 12.822], [1.996, 9.51, 11.097], [1.982, 3.793, 14.832], [8.523, 10.41, 13.851], [8.731, 4.433, 14.207], [10.21, 4.549, 16.615], [6.942, 5.526, 15.152], [4.394, 7.254, 14.642], [2.371, 9.34, 15.055], [0.163, 6.995, 10.081], [4.34, 7.971, 13.01]]}, "run_times": ["melt and quench of 2 cells with the learned potential PET-MAD, 64 runs (164 atoms): 2,582 to 6,351 s each on 4 vCPUs (AMD EPYC, Intel Xeon).", "r²SCAN relaxation, 127 runs (164 atoms): 113 to 1,102 s each on 16 vCPUs (AMD EPYC, Intel Xeon).", "HSE06 single point, 4 runs (164 atoms): 692 to 893 s each on 16 vCPUs (AMD EPYC, Intel Xeon)."]}